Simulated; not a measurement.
{"formula": "Sc2Ge2O7", "space_group": "C2/m", "property": "point defect", "of": {"defect": "Ge on Sc's site"}, "method": {"name": "HSE06 supercell at one k-point, with the atoms held where r²SCAN left them after a search in PBEsol, and corrected for its size", "program": "VASP 6.6.1, with our DFT code for the band gap and the permittivities, and pydefect 0.10.1 for the correction", "known_error": "This sort of defect wasn't checked systematically, but donors' levels deeper than 0.1 eV were 0.3 eV from measured ones on average, and anion vacancies' 0.5 eV."}, "notes": ["Charges from +1 to −1 were calculated, in a supercell of 66 atoms whose images lie 9.8 Å apart. There, at one mean-value k-point, away from Γ, VASP relaxed nine defect structures with PBEsol, and then, with r²SCAN, the best at each charge that the defect held. A relaxation stops, often at its first step in the second functional, once it is predicted to gain under 4 meV more in the first or 8 meV in the second, and that gain is counted. One that runs out of steps may have up to 50 meV left. The size correction (after Kumagai and Oba) uses a static permittivity of 12 to 43 by axis.", "Only the nearest neighbours are listed, so longer bonds may be left out.", "The remaining notes are on the crystal's structure and ground state.", "The gap in r²SCAN is typically 20 to 30% too narrow, by our tests."], "caution": "Some of these results are doubtful; see the notes after them.", "values": {"host_band_gap_eV": 6.33, "stable_charges": [1, -1], "transition_levels": [{"charges": "+1/-1", "above_valence_band_eV": 4.04, "below_conduction_band_eV": 2.29}]}, "structure": {"cell": {"a": 6.569, "b": 8.696, "c": 4.921, "beta": 102.68}, "sites": [["Sc", "4g", 0, 0.3093, 0], ["Ge", "4i", 0.2369, 0, 0.4039], ["O", "2c", 0, 0, 0.5], ["O", "4i", 0.4128, 0, 0.7296], ["O", "8j", 0.2382, 0.1669, 0.2046]], "relaxed_in": "r²SCAN", "starting_structure": "a calculated one from the Open Quantum Materials Database"}, "ground_state": {"method": "r²SCAN", "program": "our DFT code", "energy_above_hull_meV_per_atom": 11, "magnetic_order": "none"}, "notes_on_the_results": {"notes": ["The perfect crystal gains by a distortion that a defect or a carrier set off in another calculation, so it is probably unstable at 0 K, and these numbers are for the undistorted form.", "VASP then ran HSE06 on three of the defect's structures and on the perfect cell, with the atoms held. Those are the states that were stable in r²SCAN or might become so, and the hybrid hasn't tested any other charge. The valence-band top is the perfect cell's highest level, moved by r²SCAN's step from its k-point to the true top, and the gap of 6.3 eV is HSE06's by our DFT code.", "As the Fermi level rises through the gap, the defect's charge goes from +1 to −1. (+1/−1) lies 4.04 eV above the valence-band top and 2.29 eV below the conduction-band bottom. It takes more than one electron at once (negative U), and there the charge 0 lies 0.76 eV higher.", "Counting from the valence-band top, the study from r²SCAN's energies, in the same gap, has (+1/−1) at 4.05 eV.", "At a charge of +1, it has 6 O at 1.90 to 1.98 Å, where Sc had 6 O at 2.07 to 2.18 Å. At a charge of −1, it has 4 O at 2.08 to 2.29 Å, where Sc had 6 O at 2.07 to 2.18 Å (of which 2 O are now 2.63 to 2.83 Å away), and lies 0.3 Å off the site.", "HSE06 often makes so wide a gap too narrow, by a few tenths of an eV or, in the widest, by over 2 eV, so levels may lie further from one edge or both than is given, and one just inside the true gap may be missed.", "The remaining notes are on the crystal's structure and ground state.", "The crystal lies 11 meV per atom above another structure of this formula, one from the Materials Project in space group Fd-3m."]}, "run_times": {"this_property": ["Our DFT code, r²SCAN single point (11 atoms, 80 k-points): 5 s on 4 vCPUs (AMD EPYC).", "Our DFT code, HSE06 single point with band energies (11 atoms, 48 k-points, bands at 2 k-points): 27 s on 16 vCPUs (AMD EPYC).", "Our DFT code, r²SCAN single point with band energies (11 atoms, 144 k-points, bands at 4 k-points): 7 s on 4 vCPUs (AMD EPYC).", "Our DFT code, r²SCAN DFPT Γ-point phonons, permittivity and Born charges with their ground state (11 atoms, 80 k-points, further k-points of its own for the field's response): 20 s on 16 vCPUs (AMD EPYC).", "pydefect, finite-size charge corrections, 10 runs: 2 to 4 s each on 4 vCPUs (AMD EPYC), summing to 28 s.", "Its runs, timed or not, include those on the perfect crystal, and the semilocal search for the defect's structures."]}}